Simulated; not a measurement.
{"formula": "Cs4RbNaAs2", "space_group": "P-6m2", "property": "electric field gradients and quadrupole couplings", "method": {"name": "r²SCAN+rVV10", "program": "dft", "known_error": "In our tests on 74 crystals, 83 quadrupole couplings of various elements lay typically 10% from the measured ones, and within 25% four times in five, though small ones can be far off."}, "notes": ["The gradients are for atoms at rest. Vzz is the tensor's principal value of largest size. A coupling is the size of eQVzz/h, for the isotope's tabulated quadrupole moment Q (Stone, IAEA, INDC(NDS)-0833, 2021). A site's number counts its element's sites in the structure's order."], "caution": "The crystal's structure or ground state is in some doubt; see the notes after the results.", "structure": {"cell": {"a": 5.803, "c": 11.505}, "sites": [["Cs", "2g", 0, 0, 0.3356], ["Cs", "2h", "1/3", "2/3", 0.165], ["Rb", "1e", "2/3", "1/3", 0], ["Na", "1f", "2/3", "1/3", 0.5], ["As", "1a", 0, 0, 0], ["As", "1d", "1/3", "2/3", 0.5]], "relaxed_in": "r²SCAN+rVV10", "starting_structure": "a calculated one from the Open Quantum Materials Database"}, "values": {"sites": {"Cs1": {"Vzz_1e21_V_per_m2": -3.76, "asymmetry": 0.0, "isotope": "133Cs", "quadrupole_coupling_size_MHz": 0.312, "highest_NQR_line_MHz": 0.067}, "Cs2": {"Vzz_1e21_V_per_m2": -4.74, "asymmetry": 0.0, "isotope": "133Cs", "quadrupole_coupling_size_MHz": 0.394, "highest_NQR_line_MHz": 0.084}, "Rb": {"Vzz_1e21_V_per_m2": 11.5, "asymmetry": 0.0, "isotope": "87Rb", "quadrupole_coupling_size_MHz": 37.0, "highest_NQR_line_MHz": 18.5}, "Na": {"Vzz_1e21_V_per_m2": 1.51, "asymmetry": 0.0, "isotope": "23Na", "quadrupole_coupling_size_MHz": 3.79, "highest_NQR_line_MHz": 1.89}, "As1": {"Vzz_1e21_V_per_m2": 4.47, "asymmetry": 0.0, "Vzz_axis": "along c", "isotope": "75As", "quadrupole_coupling_size_MHz": 33.6, "highest_NQR_line_MHz": 16.8}, "As2": {"Vzz_1e21_V_per_m2": -6.91, "asymmetry": 0.0, "Vzz_axis": "along c", "isotope": "75As", "quadrupole_coupling_size_MHz": 51.9, "highest_NQR_line_MHz": 26.0}}}, "ground_state": {"method": "r²SCAN+rVV10", "program": "dft", "energy_above_hull_meV_per_atom": 22, "magnetic_order": "none"}, "notes_on_the_results": {"notes": ["By Löwdin's projections, As1's p orbital along the axis of Vzz holds 1.35 electrons, and the two across it 1.41 each on average; As2's p orbital along the axis of Vzz holds 1.39 electrons, and the two across it 1.34 each on average. These counts move charge from anions to cations, so they compare only between sites with like neighbours, and to about 0.03 electron. In our tests an imbalance of under 0.2 electron followed the gradient poorly.", "The remaining notes are on the crystal's structure and ground state.", "In r²SCAN+rVV10, a gap as narrow as this crystal's is often half the real one, or less."]}, "run_times": {"this_property": ["r²SCAN+rVV10 single point with electric field gradients (8 atoms, 196 k-points): 33 s on 4 vCPUs (Intel Xeon).", "r²SCAN+rVV10 single point (8 atoms, 196 k-points): 52 s on 4 vCPUs (Intel Xeon).", "Together these used 5.7 vCPU-minutes."]}}